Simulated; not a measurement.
{"step": "SiN(C(CH3)(NCH3))(CH3)* → Me-amd* + Si*", "abbreviations": {"Me-amd": "N,N'-dimethylacetamidinate, C4H9N2"}, "face": "CoSi₂(110)", "about": "Part of a network of reactions for the thermal atomic layer deposition of CoSi2 on itself. The slab was cut from the crystal at rev-vdW-DF2's lattice (a = 5.349 Å), and is 7.6 Å thick, with its lowest 60% of atoms held and Co and Si outermost. In rev-vdW-DF2 its surface energy is 16% above that of the lowest face that was tried, (111), at chemical potentials midway between those of the film's equilibria with its two neighbouring solids. In rev-vdW-DF2's tests of this slab with Cl, CO and an adatom, a finer k-mesh than the energies' moved an energy of adsorption by up to 0.03 eV (1.8%), a wider cell (where the site was the same) by 0.02 eV (1.3%), and more held layers by 0.03 eV (1.8%), where the percentages are of those energies' mean size.", "method": "Plane-wave PAW DFT in our DFT code. rev-vdW-DF2 made the structures and vibrations, from starts that learned potentials proposed, and r²SCAN+rVV10, optB88-vdW and RPBE are single points on those structures. optB88-vdW is close kin to rev-vdW-DF2, so their agreement shows little, and RPBE has no dispersion, so it binds large fragments too weakly. A star marks what is adsorbed. Each fragment is alone in its cell on a clean face, where a film that grows is crowded and rough. Energies are electronic, with no zero-point energy unless they say so. The slab is Co30Si60, with its lowest 54 atoms held, in a cell of 1.21 nm² by 25 Å, with a dipole correction. Its k-mesh is 2×2 shifted for structures and 3×3 shifted for energies, which are extrapolated from a Gaussian smearing of 0.2 eV. Each energy had a search for lower electronic states. rev-vdW-DF2's also tested for a magnet, and the other methods have spin only where it found one. Wavenumbers are with the slab held still, so by the reduced mass the stretch of a bond to one of its atoms is too low, by up to about half where that atom is much the lighter. Reactants and products are each at their lowest found, and apart, from runs that aren't among those timed here. Atoms count as bonded within 1.22 times the sum of their covalent radii plus 0.1 Å, and hollows of different stacking aren't told apart.", "search": "The learned potential PET-MAD began 18 scans and 40 guesses with the bonds half made, and refined the lowest, which it also tried at 24 other places. Another learned potential climbed from 32 copies of the lowest tops. DFT tried 1 of the lowest paths, and a lower one may exist. Moves between sites and conformers are taken to be faster than the step. One calculator jumped between all these structures, which is the likely cause of any warning on its trajectory's energy.", "known_errors": ["Against 15 barriers of small molecules on Ru, Rh, Ir and NiAl, derived from measurements (three are those of functionals that match molecular beams, one of them RPBE), the mean absolute error was 0.41 eV (46% of the mean size) in rev-vdW-DF2, 0.50 (55%) in r²SCAN+rVV10, 0.35 (39%) in optB88-vdW and 0.16 (18%) in RPBE. On average rev-vdW-DF2 put the 7 from the gas 0.56 eV (77%) too low, the 5 splittings on the surface 0.29 eV (31%) too low and the 3 recombinations 0.28 eV (22%) too high. In rev-vdW-DF2, 29 differences between them of over 0.2 eV (0.87 on average) were 58% off, and 86% had the right sign. So rev-vdW-DF2 missed our pass mark (0.2 eV and 25%, with differences under 50% off and 85% right in sign). RPBE met it. Trends between faces are barely tested. No measured case had a halogen, a precursor or a large ligand, or was on Mo or a silicide.", "A random 162 steps were searched again on PET-MAD alone, about three times as hard and from another seed. In rev-vdW-DF2 its top was over 0.1 eV lower (about 14% of a typical barrier) in 24, and that much higher in 11. Only 10 of the lower ones were converged saddles that lead to the products, and those were at most 0.5 eV lower.", "As a test of the program alone, VASP made r²SCAN+rVV10 single points on the same structures for 1099 steps of smaller fragments without spin. Its barriers differed from our DFT code's by a mean 0.004 eV (0.6% of their mean size), and by at most 0.03."], "outcome": "The top is a saddle that was converged on DFT's forces, with a negative curvature along its mode. DFT relaxations from its two sides gave the structures before and after it. Those could stop at 0.05 eV/Å, so either may be a shelf and no true minimum.", "top_above_the_reactants_eV": {"rev-vdW-DF2": 0.66, "r²SCAN+rVV10": 0.81, "optB88-vdW": 0.57, "RPBE": 1.08, "range": "0.51 eV, 65% of their mean size (0.24 eV without RPBE)"}, "reaction_energy_eV": {"rev-vdW-DF2": 0.18, "r²SCAN+rVV10": 0.21, "optB88-vdW": 0.04, "RPBE": 0.39, "range": "0.35 eV, 171% of their mean size (0.17 eV without RPBE)", "signs": "agree"}, "rates": {"about": "By transition-state theory, at kT/h over the highest in free energy of the top and the two sides, with no tunnelling, diffusion or count of equivalent paths. Where two fragments meet, a constant is per site, and is to be multiplied by both coverages. The adsorbate's atoms vibrate harmonically on a rigid slab, with imaginary modes and those under 50 cm⁻¹ raised to that, which understates the entropy of what is loosely bound.", "°C": [200, 300, 400], "forward": {"rev-vdW-DF2_zero_point_change_to_the_top_eV": -0.02, "rev-vdW-DF2_prefactor_over_the_top_at_300_°C_per_s": "7.5e+11", "log10_rate_constant_per_s": {"rev-vdW-DF2": [5.1, 6.3, 7.1], "r²SCAN+rVV10": [3.4, 4.9, 5.9], "optB88-vdW": [6.0, 7.0, 7.8], "RPBE": [0.6, 2.5, 3.9], "range": [5.4, 4.5, 3.9], "range_without_RPBE": [2.6, 2.1, 1.9]}}, "backward": {"rev-vdW-DF2_zero_point_change_to_the_top_eV": -0.01, "rev-vdW-DF2_prefactor_over_the_top_at_300_°C_per_s": "1.6e+12", "log10_rate_constant_per_s": {"rev-vdW-DF2": [7.3, 8.2, 8.8], "r²SCAN+rVV10": [5.9, 7.0, 7.8], "optB88-vdW": [6.8, 7.7, 8.4], "RPBE": [5.0, 6.3, 7.2], "range": [2.3, 1.9, 1.6], "range_without_RPBE": [1.4, 1.2, 1.0]}}}, "in_rev-vdW-DF2": {"apart": {"SiN(C(CH3)(NCH3))(CH3)*": "N to 1 Co; Si to 2 Co and 4 Si", "Me-amd*": "N to 1 Co; N to 1 Si", "Si*": "Si to 2 Co and 2 Si"}, "along_the_path": {"before": {"eV_against_the_top_on_the_structures_mesh": 0.0, "parting_N11–Si16_Å": 2.1, "bonded": "N to 1 Si; N to 1 Co; Si to 1 Co and 2 Si"}, "top": {"eV_against_the_top_on_the_structures_mesh": 0.0, "parting_N11–Si16_Å": 2.29, "bonded": "N to 1 Si; N to 1 Co; Si to 1 Co and 2 Si"}, "after": {"eV_against_the_top_on_the_structures_mesh": -0.28, "parting_N11–Si16_Å": 3.73, "bonded": "N to 1 Si; N to 1 Co; Si to 1 Co and 3 Si"}}, "at_the_top": {"bonds_to_the_slab_Å": {"N5–Si(s)": [1.86], "N11–Co(s)": [2.02], "Si16–Co(s)": [2.43], "Si16–Si(s)": [2.46, 2.67]}, "own_bonds_Å": {"C1–N5": 1.47, "N5–C6": 1.34, "C6–C7": 1.5, "C6–N11": 1.36, "N11–C12": 1.48, "N11–Si16": 2.29}, "bader_charge_e": -0.37, "bader_charges_e": {"C1": 0.3, "N5": -1.39, "C6": 0.99, "C7": 0.02, "N11": -1.13, "C12": 0.29, "Si16": 0.31}, "work_function_eV": {"clean": 5.09, "with_it": 3.82}, "d_band_centre_of_the_bonded_atoms_when_clean_eV": -1.17, "largest_move_of_a_slab_atom_Å": 0.24, "wavenumbers_cm-1": "47i 59 101 113 124 144 183 200 222 252 257 269 289 323 375 428 522 567 617 813 946 1000 1012 1078 1083 1107 1122 1141 1337 1362 1368 1402 1411 1416 1429 1435 1450 1458 1487 2925 2926 2955 2995 2996 3011 3015 3024 3088", "structure_Å": "C1 0.00 0.00 2.43; H2 0.04 0.73 1.61; H3 0.97 0.02 2.94; H4 -0.80 0.32 3.12; N5 -0.28 -1.32 1.85; C6 -0.40 -2.38 2.66; C7 -0.12 -2.26 4.13; H8 -0.05 -1.22 4.45; H9 0.83 -2.76 4.37; H10 -0.91 -2.76 4.71; N11 -0.77 -3.58 2.15; C12 -0.41 -4.75 2.98; H13 -0.89 -4.72 3.97; H14 0.68 -4.81 3.11; H15 -0.74 -5.67 2.48; Si16 -2.96 -4.05 1.67; Si(s) -0.66 -1.45 0.03; Co(s) -1.09 -3.73 0.16; Si(s) -3.07 -2.23 0.03; Si(s) -1.96 -5.92 0.06"}}, "run_times": ["a search for a fragment's poses with the learned potential PET-MAD (106 atoms): 1,177 s on 16 vCPUs (AMD EPYC).", "a search for a step's saddles with the learned potential PET-MAD (106 atoms): 2,141 s on 16 vCPUs (AMD EPYC).", "rev-vdW-DF2 search for a saddle and its ends in our DFT code, with the learned potential PET-MAD choosing the steps (106 atoms): 659 s on 16 vCPUs (AMD EPYC).", "rev-vdW-DF2 relaxation of a slab in our DFT code (90 atoms): 25 s on 16 vCPUs (AMD EPYC).", "rev-vdW-DF2 single point on a slab in our DFT code, with a search for lower electronic states, 3 runs (90 to 106 atoms): 59 to 505 s each on 16 vCPUs (AMD EPYC, Intel Xeon).", "r²SCAN+rVV10 single point on a slab in our DFT code, with a search for lower electronic states, 2 runs (90 to 106 atoms): 132 to 195 s each on 16 vCPUs (AMD EPYC).", "optB88-vdW single point on a slab in our DFT code, with a search for lower electronic states, 2 runs (90 to 106 atoms): 55 to 154 s each on 16 vCPUs (AMD EPYC, Intel Xeon).", "RPBE single point on a slab in our DFT code, with a search for lower electronic states, 2 runs (90 to 106 atoms): 38 to 145 s each on 16 vCPUs (AMD EPYC, Intel Xeon).", "searches for saddles and their ends with a learned potential, and not DFT (106 atoms): 13 s on one shared H100.", "rev-vdW-DF2 force constants of an adsorbate by finite differences in our DFT code, 3 runs (106 atoms): 648 to 972 s each on 16 vCPUs (AMD EPYC, Intel Xeon)."]}